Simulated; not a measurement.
{"title": "Selective deposition: binding and first reactions of MoOCl₄ [tetrachlorooxomolybdenum] on amorphous HfO₂ with 6.7 OH per nm²", "notation": "A star marks what is bound to the surface.", "series": [{"series": "Selective deposition: MoOCl₄ [tetrachlorooxomolybdenum] on each surface", "what_changes": "the surface"}, {"series": "Selective deposition: each precursor on amorphous HfO₂ with 6.7 OH per nm²", "what_changes": "the precursor"}], "method": {"slab": "The slab was cut from a glass that the learned potential PET-MAD-S 1.6 quenched from the melt, and that r²SCAN+rVV10 relaxed to zero stress. Its lower part is held, and carries three split water molecules. That potential placed the water, and annealed the slab, and r²SCAN+rVV10 then chose among several forms. For this record DFT relaxed all but the 49 held atoms of the slab's 105 (Hf₂₈H₁₄O₆₃), in a periodic cell of 11.05 by 10.82 Å at 92° (1.19 nm²) that is 32.5 Å high.", "dft": "Plane-wave PAW DFT, with a cutoff of 540 eV (around which the plane waves fade out), the Γ point alone, Gaussian smearing of 0.01 eV and a dipole correction. Each gas is one molecule in a box, at the same cutoff. Structures were converged on r²SCAN+rVV10's own forces, to 0.03 eV/Å unless a doubt says otherwise, by our optimiser, in which a learned potential only chooses the next point. Each energy is then a single point with a search for lower electronic states, magnetic ones included. The values in HSE06-D3(BJ), optB88-vdW, rev-vdW-DF2 and ωB97M-V are such single points on r²SCAN+rVV10's structures, and not those methods' own minima or saddles. ωB97M-V was run only where r²SCAN+rVV10 gives the slab a gap of over 1.2 eV in all the states concerned.", "search_for_poses": "Poses of the whole molecule were proposed by the learned potential PET-MAD-S 1.6.0 and another learned potential, from 208 starts and by brief heating. DFT relaxed 7 of the lowest. The bound state is the lowest that stayed whole, of those and of the reactions' own starts, and a lower one may exist.", "search_for_reactions": "The sorts of reaction were chosen by rule, from the molecule's groups and the face's sites. Each was searched with the potential PET-MAD (PET-MAD-S 1.6, learned from r²SCAN without spin), with D3(BJ) added, from many docked starts at a few sites of each kind and from the lowest poses, by climbing from half-made bonds and by driving them. A second search with a learned potential proposed further paths. DFT followed the likeliest paths of the likeliest sorts, going by their tops and by how firmly their products are held. A product is its own path's, where one was joined, and a lower one may lie at another site. A saddle has a negative curvature in DFT, and was followed down on both sides. No barrier was searched for between the gas, the bound state and a path's own start, unless its outcome or doubts say so. A lower path, or another reaction altogether, may exist.", "warnings": "The optimiser's points go through the program's interface for dynamics, which can warn of a trajectory's energy whenever the search jumps to an unrelated structure. A real change of electronic state at a given structure shows against its single point, and is then listed as a doubt.", "states": "All of these are r²SCAN+rVV10's, unless a key names another method. An atom's number is its place in the cell, and a bonded neighbour is any atom within about 1.3 times the sum of the covalent radii, which at a saddle can be a mere contact. Energies count from the surface before the step, with any arriving gas far away. An imaginary wavenumber is from DFT's curvature along a direction that the optimiser's model gave, so its size is a lower limit. A slab's gap and edges are those of the whole thin slab at its k-points, surface states and underside included, so they aren't the material's own. Where a molecule has no bound empty level, its LUMO is a state of its box. The dipole is the whole cell's, and is positive where its positive end is on top. Lists of vibrations hold the other atoms still, and so can give a smaller imaginary one. Positions are those of the molecule and the atoms that hold it, with the vacuum along +z."}, "known_errors": ["This method's transition states missed our check against measurements: r²SCAN+rVV10 put 18 of 19, mostly of small molecules on silicon and metals, lower against the gas than experiments do, and was off by 0.38 eV on average (76% of their mean size, or 3.7 decades in a rate at 250 °C), and rev-vdW-DF2 by 0.30 eV (59%). A second check judged r²SCAN+rVV10's mean errors by pass marks that we fixed beforehand. Its measurements are mostly of small molecules, and its desorptions mostly of weakly bound ones, near 200 K. The 55 free-energy barriers to desorption from metals were 22% off, mostly too high, which passes, but is no better than guessing one value for all (rev-vdW-DF2 was 30% off, mostly too low, and misses). Without Au and Ag r²SCAN+rVV10's error is 32%, which would miss. The 31 on bare oxides and graphite were 18% off, which passes (rev-vdW-DF2 was 29% off, and misses). The 20 prefactors of desorption were 1.5 decades off, mostly too high, which only just passes, but is no better than guessing one value for all. The 16 free-energy barriers to a first reaction on metals were 26% off, mostly too low, which misses (rev-vdW-DF2 was 26% off, mostly too low, and misses). The 14 free-energy barriers to a layer's decomposition on metals were 51% off, mostly too high, which misses, and is no better than guessing one value for all (rev-vdW-DF2 was 50% off, and misses). The worst was four times too high, in a perfect layer that left its fragments no free site, and 3 more layers gave no value. The 10 chances that a precursor reacts at a collision were 4.2 decades off, too high in 8, which misses, and is no better than guessing one value for all (rev-vdW-DF2 was 4.0 decades off, too high in 8, and misses). About half of those references are our estimates from the dose that saturates a face, whereas the calculation is for its best site. The 12 chances that H₂ or CH₄ reacts at a collision with a metal were 1.6 decades off, too high in 12, which passes (rev-vdW-DF2 was 1.0 decades off, too high in 10, and passes). The 43 full layers' densities were 27% off, which misses. On metals the outcome was right for 42 of 43 molecules that react on heating, and 18 of 27 that leave whole, which misses. Another 5 of its slowest cases hadn't ended. No rate was checked for a precursor of Mo, Ru or Hf, on a native oxide, or for any precursor on a layer.", "In r²SCAN+rVV10, 39 bound states moved by 0.02 eV on average (1% of the binding), and by 0.2 eV at most. The tops of 34 fastest reactions moved by 0.11 eV (11% of the barrier): four were lower by 0.1 to 0.5 eV, and three were higher, the worst by 0.8 and 1.2 eV. Once a slower reaction's top fell by 0.5 eV, which made it the fastest. Both searches share their potentials and their rules for sites, so they can miss the same path.", "Outside the rates, energies are electronic ones, extrapolated to no smearing, with no zero-point, thermal or entropy terms and no spin–orbit coupling. They hold for this slab and coverage, and the slab's size wasn't varied for this case.", "The face is one ideal slab, without steps, defects or impurities other than any that its description names, and it carries one such molecule in each cell.", "These are calculated steps on ideal slabs, and no forecast of whether or where a film grows, even where the methods agree. A rule that we built on such steps called 22 of 50 published cases of selective deposition rightly (44%), where always saying “no selectivity” gets 25."], "doubts": ["This is one patch of 1.2 nm² of one glass, whose sites differ from each other and from other patches'.", "Some of these results are doubtful; see the notes after them."], "binding": {"value": {"quantity": "adsorption energy, which is negative where it binds. With its sign turned it's the barrier to desorption, if none lies in the way of adsorption", "eV": {"r²SCAN+rVV10": -2.16, "HSE06-D3(BJ)": -2.26, "optB88-vdW": -1.97, "rev-vdW-DF2": -1.77, "ωB97M-V": -2.19}, "agreement": "The slab's 5 methods with dispersion agree on the sign, and span 0.49 eV, or 23% of r²SCAN+rVV10's value."}, "relaxed_poses_above_the_lowest_in_r²SCAN+rVV10_eV": "0.00 (it reacted), 0.00 (it reacted), 0.06, 0.07, 1.25, 1.25, 1.34. These are the relaxations' own energies, before any search for a lower magnetic state.", "held_by": "1 bond between its Mo and the face's O, 1 bond between its Cl and the face's Hf and 2 hydrogen bonds between its Cl and the face's H", "shortest_distances_Å": {"its Mo to the face's O": 1.84, "its Cl to the face's Hf": 2.86, "its Cl to the face's H": 1.96}, "its_most_stretched_bond": "Mo–Cl, by 14%", "states": {"the surface alone": {"bonded_neighbours_Å": {"Hf73": "O59 1.95, O63 2.05, O76 2.08, O77 2.09, O66 2.20, O67 2.23", "O77": "H105 0.98, Hf73 2.09, Hf74 2.26"}, "bader_charges_e": {"Hf73": 2.67, "O77": -1.33}, "gap_eV": {"r²SCAN+rVV10": 4.29, "HSE06-D3(BJ)": 5.31}, "band_edges_from_the_vacuum_eV": {"r²SCAN+rVV10": {"highest_filled": -5.69, "lowest_empty": -1.4}, "HSE06-D3(BJ)": {"highest_filled": -6.39, "lowest_empty": -1.07}}, "dipole_e_Å": 0.45}, "the free molecule": {"bonded_neighbours_Å": {"Mo106": "O107 1.65, Cl111 2.29, Cl108 2.29, Cl110 2.29, Cl109 2.29", "Cl110": "Mo106 2.29"}, "bader_charges_e": {"Mo106": 2.39, "Cl110": -0.44}, "homo_lumo_gap_eV": {"r²SCAN+rVV10": 1.66, "HSE06-D3(BJ)": 2.49}}, "the bound molecule": {"bonded_neighbours_Å": {"Hf73": "O59 1.99, O63 2.06, O76 2.06, O77 2.19, O66 2.23, O67 2.38, Cl110 2.86", "O77": "Mo106 1.84, Hf73 2.19, Hf74 2.39", "Mo106": "O107 1.68, O77 1.84, Cl109 2.28, Cl111 2.30, Cl110 2.57, Cl108 2.62", "Cl110": "Mo106 2.57, Hf73 2.86"}, "bader_charges_e": {"Hf73": 2.7, "O77": -1.11, "Mo106": 2.52, "Cl110": -0.64, "sum over the atoms from the gas": -0.47}, "gap_eV": {"r²SCAN+rVV10": 1.32, "HSE06-D3(BJ)": 2.28}, "dipole_e_Å": 0.02}}, "vibrations": {"method": "r²SCAN+rVV10, harmonic, with imaginary wavenumbers written as negative", "moving_atoms": "H2Cl4MoO3", "zero_point_energy_less_the_reactants_eV": 0.02, "wavenumbers_per_cm": [3173, 2880, 1570, 986, 975, 826, 727, 691, 461, 442, 385, 370, 360, 318, 265, 249, 227, 212, 191, 174, 169, 139, 135, 113, 99, 89, 80, 58, 49, 27]}, "positions_Å": "O59 7.02 -0.36 13.58; O63 8.82 1.75 14.30; O66 6.43 1.86 14.97; O67 8.19 -2.13 14.93; Hf73 7.89 0.20 15.28; Hf74 4.70 1.54 15.93; O76 9.89 -0.29 15.29; O77 6.31 0.01 16.80; Mo106 6.66 0.17 18.60; O107 5.37 1.18 18.97; Cl108 8.76 -1.26 17.98; Cl109 5.73 -1.77 19.36; Cl110 8.24 1.90 17.55; Cl111 7.89 0.66 20.48"}, "notes_on_the_binding": ["HSE06-D3(BJ)'s values are less sure, since the program warned of the bound molecule (dispersion reference change)."], "reactions": [{"sort": "scission of its Mo–Cl bond", "equation": "MoOCl₄ → MoOCl₃* + Cl*", "reacting_bonds": {"where_the_path's_search_began": "with the molecule's Mo brought to an OH bonded to two Hf, and its Cl to a Hf atom bonded to six O, across the bond between those", "bonds_to_form": ["Mo106–O77", "Cl108–Hf73"], "bonds_to_break": ["Mo106–Cl108"], "bonds_free_to_break_or_stay": ["O77–Hf73"]}, "outcome": "One saddle was found on the path. The product has a lower form, which a learned potential found and DFT relaxed, and the way to it wasn't calculated. The reaction energy is that form's.", "doubts": ["Some of these results are doubtful; see the notes after them."], "values": [{"quantity": "barrier, from the bound molecule to the highest later saddle", "eV": {"r²SCAN+rVV10": 0.41, "HSE06-D3(BJ)": 0.24, "optB88-vdW": 0.39, "rev-vdW-DF2": 0.36, "ωB97M-V": 0.4}, "agreement": "The slab's 5 methods with dispersion span 0.17 eV, or 41% of r²SCAN+rVV10's value."}, {"quantity": "energy of the highest later saddle, from the reactants apart", "eV": {"r²SCAN+rVV10": -1.75, "HSE06-D3(BJ)": -2.03, "optB88-vdW": -1.58, "rev-vdW-DF2": -1.41, "ωB97M-V": -1.79}, "agreement": "The slab's 5 methods with dispersion agree on the sign, and span 0.62 eV, or 35% of r²SCAN+rVV10's value."}, {"quantity": "energy of an earlier saddle, which the molecule crosses as it binds, from the reactants apart", "eV": {"HSE06-D3(BJ)": -0.5, "optB88-vdW": -0.47, "rev-vdW-DF2": -0.27}}, {"quantity": "reaction energy with all the products on the surface, from the reactants apart", "eV": {"r²SCAN+rVV10": -2.38, "HSE06-D3(BJ)": -2.52, "optB88-vdW": -2.17, "rev-vdW-DF2": -2.01, "ωB97M-V": -2.45}, "agreement": "The slab's 5 methods with dispersion agree on the sign, and span 0.51 eV, or 21% of r²SCAN+rVV10's value."}], "notes": ["HSE06-D3(BJ)'s values are less sure, since the program warned of the path's start (dispersion reference change)."], "states": [{"state": "the path's start", "is": "a minimum", "energy_eV": -2.16, "lengths_Å": {"Mo106–O77": 1.84, "Cl108–Hf73": 3.19, "Mo106–Cl108": 2.61, "O77–Hf73": 2.19}, "bonded_neighbours_Å": {"Hf73": "O59 1.99, O63 2.06, O76 2.06, O77 2.19, O66 2.23, O67 2.38, Cl110 2.86", "O77": "Mo106 1.84, Hf73 2.19, Hf74 2.38", "Mo106": "O107 1.68, O77 1.84, Cl109 2.28, Cl111 2.30, Cl110 2.57, Cl108 2.61", "Cl108": "Mo106 2.61"}, "bader_charges_e": {"Hf73": 2.7, "O77": -1.11, "Mo106": 2.52, "Cl108": -0.69, "sum over the atoms from the gas": -0.47}, "gap_eV": {"r²SCAN+rVV10": 1.32, "HSE06-D3(BJ)": 2.28}, "dipole_e_Å": 0.02, "other_bonds_since_the_reactants": "Hf24–O51, Hf73–Cl110 and O100–H105 formed, and O51–Hf55 and O77–H105 parted"}, {"state": "the saddle", "is": "a saddle", "energy_eV": -1.75, "lengths_Å": {"Mo106–O77": 1.79, "Cl108–Hf73": 2.59, "Mo106–Cl108": 2.82, "O77–Hf73": 3.17}, "angles_deg": {"Cl108–Mo106–O77": 73, "Hf73–O77–Mo106": 118, "Mo106–Cl108–Hf73": 106, "O77–Hf73–Cl108": 58}, "imaginary_wavenumber_per_cm": 43, "bonded_neighbours_Å": {"Hf73": "O59 1.98, O63 2.04, O76 2.05, O66 2.14, O67 2.34, Cl108 2.59", "O77": "Mo106 1.79, Hf74 2.11", "Mo106": "O107 1.67, O77 1.79, Cl111 2.32, Cl109 2.33, Cl110 2.45, Cl108 2.82", "Cl108": "Hf73 2.59, Mo106 2.82"}, "bader_charges_e": {"Hf73": 2.67, "O77": -1.05, "Mo106": 2.54, "Cl108": -0.71, "sum over the atoms from the gas": -0.51}, "gap_eV": {"r²SCAN+rVV10": 1.95, "HSE06-D3(BJ)": 2.95}, "dipole_e_Å": -0.4, "other_bonds_since_the_reactants": "Hf24–O51 and O100–H105 formed, and O51–Hf55 and O77–H105 parted"}, {"state": "the path's end", "is": "a minimum", "energy_eV": -2.05, "lengths_Å": {"Mo106–O77": 1.77, "Cl108–Hf73": 2.5, "Mo106–Cl108": 3.46, "O77–Hf73": 4.98}, "bonded_neighbours_Å": {"Hf73": "O59 1.95, O63 2.04, O76 2.06, O66 2.13, O67 2.30, Cl108 2.50", "O77": "Mo106 1.77, Hf74 2.28", "Mo106": "O107 1.66, O77 1.77, Cl111 2.31, Cl109 2.37, Cl110 2.40", "Cl108": "Hf73 2.50, Hf74 2.93"}, "bader_charges_e": {"Hf73": 2.64, "Mo106": 2.51, "Cl108": -0.72, "sum over the atoms from the gas": -0.57}, "gap_eV": {"r²SCAN+rVV10": 1.82, "HSE06-D3(BJ)": 2.8}, "dipole_e_Å": -0.44, "other_bonds_since_the_reactants": "Hf24–O51, Hf74–Cl108 and O100–H105 formed, and O51–Hf55 and O77–H105 parted"}, {"state": "the settled product", "bonded_neighbours_Å": {"Hf73": "O59 1.95, O63 2.04, O76 2.08, O66 2.16, O67 2.32, Cl108 2.46", "O77": "Mo106 1.71, Hf74 2.39", "Mo106": "O107 1.69, O77 1.71, Cl109 2.28, Cl111 2.29, Cl110 2.63", "Cl108": "Hf73 2.46, Hf74 3.16"}, "bader_charges_e": {"Hf73": 2.64, "O77": -0.88, "Mo106": 2.5, "Cl108": -0.7}, "gap_eV": {"HSE06-D3(BJ)": 2.58}, "dipole_e_Å": -0.11}], "vibrations_at_its_top": {"method": "r²SCAN+rVV10, harmonic, with imaginary wavenumbers written as negative", "moving_atoms": "H3Cl4MoO3", "zero_point_energy_less_the_reactants_eV": 0.03, "wavenumbers_per_cm": [3446, 3301, 2685, 1577, 1021, 1016, 958, 832, 803, 627, 596, 447, 392, 371, 340, 327, 285, 273, 265, 239, 236, 191, 177, 152, 146, 121, 113, 104, 76, 59, 49, 25, -11]}, "positions_Å": {"the saddle": "O59 7.01 -0.37 13.56; O63 8.83 1.75 14.31; O66 6.51 1.79 15.15; O67 8.20 -2.11 14.89; Hf73 7.92 0.18 15.23; Hf74 4.68 1.55 15.99; O76 9.91 -0.30 15.24; O77 5.78 0.61 17.53; Mo106 6.35 0.59 19.23; O107 5.20 1.47 20.05; Cl108 8.33 -0.65 17.65; Cl109 5.54 -1.57 19.54; Cl110 7.76 2.51 18.66; Cl111 7.93 0.19 20.87", "the settled product": "Hf55 4.19 5.05 17.07; O59 7.00 -0.36 13.49; O63 8.83 1.78 14.29; O66 6.48 1.83 15.10; O67 8.21 -2.08 14.87; Hf73 7.88 0.19 15.14; Hf74 4.64 1.64 16.01; O76 9.89 -0.28 15.34; O77 4.68 1.50 18.40; Mo106 3.74 1.52 19.83; O107 2.12 1.67 19.38; Cl108 6.82 -0.23 17.32; Cl109 3.82 -0.70 20.33; Cl110 3.74 4.15 19.59; Cl111 4.53 2.11 21.89"}, "notes_on_the_results": {"doubts": ["Its path starts from a form in which a proton has moved. The one way there that DFT traced has a saddle above the rest of its path, at about -0.41 eV in r²SCAN+rVV10. The bound molecule lies behind that too, so it counts in the rate from the gas, but not in the barrier from there. Another way might be lower.", "By the path's start, Hf24–O51 formed, and O51–Hf55 and O77–H105 parted too. The energies include that."]}}, {"sort": "a reaction in which the face's O–H bond parts", "equation": "MoOCl₄ → MoOCl₄*, with new covalent bonds", "reacting_bonds": {"where_the_path's_search_began": "as in a pose that reacted while it was relaxed", "bonds_to_break": ["O103–H104"], "pairs_that_the_search_drew_together": ["Mo106–O103"]}, "outcome": "Two saddles were found on the path. The energy with all the products on the surface is that of intermediate 1, which lies below the path's end.", "doubts": ["Some of these results are doubtful; see the notes after them."], "values": [{"quantity": "barrier, from the bound molecule to the highest saddle", "eV": {"r²SCAN+rVV10": 1.89, "HSE06-D3(BJ)": 1.99, "optB88-vdW": 1.69, "rev-vdW-DF2": 1.61}, "agreement": "The slab's 4 methods with dispersion span 0.38 eV, or 20% of r²SCAN+rVV10's value."}, {"quantity": "energy of the highest saddle, from the reactants apart", "eV": {"r²SCAN+rVV10": -0.27, "HSE06-D3(BJ)": -0.27, "optB88-vdW": -0.29, "rev-vdW-DF2": -0.16}, "agreement": "The slab's 4 methods with dispersion agree on the sign, and span 0.13 eV, or 48% of r²SCAN+rVV10's value."}, {"quantity": "reaction energy with all the products on the surface, from the reactants apart", "eV": {"r²SCAN+rVV10": -2.23, "HSE06-D3(BJ)": -2.32, "optB88-vdW": -2.11, "rev-vdW-DF2": -1.95}, "agreement": "The slab's 4 methods with dispersion agree on the sign, and span 0.37 eV, or 17% of r²SCAN+rVV10's value."}], "notes": ["HSE06-D3(BJ)'s values are less sure, since the program warned of the path's start and saddle 1 (gap may close)."], "states": [{"state": "saddle 1", "is": "a saddle", "energy_eV": -0.27, "lengths_Å": {"O103–H104": 0.96, "Mo106–O103": 3.22}, "imaginary_wavenumber_per_cm": 43, "bonded_neighbours_Å": {"O103": "H104 0.96, Hf55 2.04", "H104": "O103 0.96", "Mo106": "O107 1.66, Cl109 2.25, Cl108 2.30, Cl110 2.33, Cl111 2.33"}, "bader_charges_e": {"O103": -1.26, "H104": 0.57, "Mo106": 2.38, "sum over the atoms from the gas": -0.13}, "gap_eV": {"r²SCAN+rVV10": 0.02, "HSE06-D3(BJ)": 0.08}, "dipole_e_Å": 0.12}, {"state": "the products together on the surface", "bonded_neighbours_Å": {"O103": "Mo106 1.83, Hf55 2.15", "H104": "O100 1.02", "Mo106": "O107 1.67, O103 1.83, Cl109 2.29, Cl111 2.31, Cl108 2.41, Cl110 2.91"}, "bader_charges_e": {"O103": -1.1, "H104": 0.67, "Mo106": 2.53}, "gap_eV": {"r²SCAN+rVV10": 1.72, "HSE06-D3(BJ)": 2.68}, "dipole_e_Å": -0.55}], "notes_on_the_results": {"doubts": ["By intermediate 1, Hf24–O51 and Hf55–Cl110 formed, and Mo106–Cl110 parted too.", "By the path's end, O70–H102 parted too.", "The single point of the path's start has a force of 0.12 eV/Å, where the run that made its structure had 0.03.", "The program warned of the electronic state or energy of the path's start (changed order).", "The single point of saddle 1 has a force of 0.12 eV/Å, where the run that made its structure had 0.02.", "The program warned of the electronic state or energy of saddle 1 (changed order)."]}}, {"sort": "exchange of its Cl with the face's O–H", "equation": "O–H* + MoOCl₄ → O–MoOCl₃* + HCl", "reacting_bonds": {"where_the_product's_search_began": "at an OH bonded to one Hf, with that group's own hydrogen", "bonds_to_form": ["H101–Cl108", "Mo106–O100"], "bonds_to_break": ["O100–H101"], "bonds_free_to_break_or_stay": ["Mo106–Cl108"]}, "outcome": "No path for this step was found, so the barrier is unknown. The search ended thus: “The search hadn't ended after 540 DFT calculations.” The product is the lowest that a separate search with the potential found, relaxed by DFT.", "values": [{"quantity": "reaction energy with the by-product in the gas, from the reactants apart", "eV": {"r²SCAN+rVV10": -1.53, "HSE06-D3(BJ)": -1.76, "optB88-vdW": -1.41, "rev-vdW-DF2": -1.25, "ωB97M-V": -1.73}, "agreement": "The slab's 5 methods with dispersion agree on the sign, and span 0.51 eV, or 33% of r²SCAN+rVV10's value."}], "notes": ["HSE06-D3(BJ)'s values are less sure, since the program warned of the surface after the step (dispersion reference change)."], "states": [{"state": "the surface after the step", "is": "a minimum", "lengths_Å": {"Mo106–O100": 1.79}, "bonded_neighbours_Å": {"O100": "Mo106 1.79, Hf71 2.13", "Mo106": "O107 1.67, O100 1.79, O103 2.26, Cl109 2.33, Cl111 2.36, Cl110 2.49"}, "bader_charges_e": {"O100": -1.03, "Mo106": 2.58}, "gap_eV": {"r²SCAN+rVV10": 1.55, "HSE06-D3(BJ)": 2.56}, "band_edges_from_the_vacuum_eV": {"r²SCAN+rVV10": {"highest_filled": -6.78, "lowest_empty": -5.23}, "HSE06-D3(BJ)": {"highest_filled": -7.48, "lowest_empty": -4.92}}, "dipole_e_Å": -0.27, "other_bonds_since_the_reactants": "Hf71–Cl110 and O103–Mo106 formed"}]}], "other_sorts_that_were_searched": [{"sort": "addition of the face's O–H to its oxo ligand", "equation": "O–H* + MoOCl₄ → O–MoCl₄(OH)*", "outcome": "The potential ranked it behind those above, so DFT didn't follow it."}], "rates": {"about": "Rates are by transition-state theory, from each named method's energies on r²SCAN+rVV10's structures, with a value for each temperature. The spread is the range of the methods' logarithms. rev-vdW-DF2 and optB88-vdW are close kin, so their agreement shows little. Gases are ideal, with their translation, rigid rotation, symmetry number and spin. Calculated vibrations are r²SCAN+rVV10's harmonic ones, of the whole molecule and of the surface's light atoms that it engages. A small imaginary one counts as real, and any under 50 cm⁻¹ is raised to that. Estimated vibrations come from a rule of ours, which turns a gas's rigid motions into soft vibrations and is fitted to calculated ones, so their prefactors are only typical ones. On 919 calculated states, most of them outside that fit, it misses the free energy's thermal part by 12% on average (about 13-fold in a rate at 280 °C), and by far more with bulky ligands, so it's shifted to match a like calculated state where there is one. Every site is taken to cover 0.2 nm², to match the calculated one, to ignore its neighbours and to trap each molecule that strikes it while it's empty. Desorption follows from that by detailed balance. Where an earlier saddle lies between the gas and the bound molecule, desorption has to cross that too. “At once” marks a constant over kT/h, about 10¹³ s⁻¹, where this theory fails and no spread is given. A reaction's rate is how fast an unreacted site is converted for good, if that were its only reaction. A product can fall back until its by-product leaves, or until a further step uses it up, which is assumed to take a second. Only the time that a site spends unreacted is counted, so a rate can exceed that step's. The rate includes the wait for a molecule, so it can't exceed the collisions, and methods that all reach that limit may still differ on the barrier. Tunnelling, other conformers and a weakly bound molecule's free gliding are left out, so the spread isn't the whole error. These are single steps on an ideal face, and not rates of growth.", "celsius": [150, 250, 350, 450], "gas_pressure_Pa": 10, "log10_collisions_with_a_site_per_second": [4.2, 4.2, 4.1, 4.1], "the_whole_molecule": {"vibrations": "calculated", "entropy_of_adsorption_J_per_mol_K_at_250_C_and_1_bar": -189, "desorption": {"log10_prefactor_per_second_at_250_C": 13.4, "log10_rate_constant_per_second": {"r²SCAN+rVV10": [-0.9, 1.0], "rev-vdW-DF2": [-4.8, -1.4, 1.0, 2.7], "optB88-vdW": [-5.0, -1.4, 1.0, 2.7], "HSE06-D3(BJ)": [-8.4, -4.0, -1.2, 0.8]}}, "log10_share_of_sites_taken_if_it_did_not_react": {"r²SCAN+rVV10": [0.0, 0.0, 0.0, -0.1], "rev-vdW-DF2": [0.0, 0.0, -0.3, -2.0], "optB88-vdW": [0.0, 0.0, 0.0, -0.7], "HSE06-D3(BJ)": [0.0, 0.0, 0.0, 0.0], "ωB97M-V": [0.0, 0.0, 0.0, 0.0], "spread": [0.0, 0.0, 0.3, 2.0]}}, "reactions": [{"equation": "MoOCl₄ → MoOCl₃* + Cl*", "vibrations": "calculated", "over_its_transition_state_from_the_bound_molecule": {"log10_prefactor_per_second_at_250_C": 12.1, "log10_rate_constant_per_second": {"r²SCAN+rVV10": [7.3, 8.2, 8.8, 9.3], "rev-vdW-DF2": [7.9, 8.7, 9.2, 9.6], "optB88-vdW": [7.5, 8.4, 9.0, 9.4], "HSE06-D3(BJ)": [9.3, 9.8, 10.2, 10.5], "spread": [1.4]}}, "log10_reverse_rate_constant_per_second": {"r²SCAN+rVV10": [3.9, 5.4, 6.4, 7.1], "rev-vdW-DF2": [4.2, 5.6, 6.6, 7.3], "optB88-vdW": [4.4, 5.8, 6.7, 7.4], "HSE06-D3(BJ)": [5.5, 6.6, 7.4, 8.0], "ωB97M-V": [3.4, 5.0, 6.1, 6.8], "spread": [2.1, 1.3]}, "log10_chance_that_a_colliding_molecule_reacts_before_it_leaves": {"rev-vdW-DF2": [-2.6, -3.0, -3.2, -3.9], "optB88-vdW": [-0.4, -2.7], "HSE06-D3(BJ)": [-0.2, -1.4, -1.8]}, "log10_rate_per_site_per_second_if_it_were_the_only_reaction": {"rev-vdW-DF2": [0.2], "optB88-vdW": [3.0, 2.5, 2.1, 1.3], "HSE06-D3(BJ)": [3.6, 3.0, 2.5, 2.1]}}, {"equation": "MoOCl₄ → MoOCl₄*, with new covalent bonds", "vibrations": "calculated and estimated", "over_its_transition_state_from_the_bound_molecule": {"log10_prefactor_per_second_at_250_C": 12.1, "log10_rate_constant_per_second": {"r²SCAN+rVV10": [-10.4, -6.1, -3.2, -1.1], "rev-vdW-DF2": [-7.0, -3.3], "optB88-vdW": [-7.9, -4.1, 0.4], "HSE06-D3(BJ)": [-11.6, -7.1, -4.0, -1.8]}}, "log10_rate_per_site_per_second_if_it_were_the_only_reaction": {"r²SCAN+rVV10": [-10.4, -6.1, -3.2, -1.1], "rev-vdW-DF2": [-7.0, -3.3, -1.3], "optB88-vdW": [-7.9, -4.1, -0.5], "HSE06-D3(BJ)": [-11.6, -7.1, -4.0, -1.8]}}, {"equation": "O–H* + MoOCl₄ → O–MoOCl₃* + HCl", "note": "No path was found, so it has no rate."}]}, "notes_on_the_results": {"doubts": ["The face has rearranged under the bound molecule, in that 1 of its Hf–O and 1 of its O–H bonds parted. The binding includes that, and no barrier to it was searched for.", "D3's coefficients for Mo switch near these structures, by a step of about 0.08 eV for each such atom, so HSE06-D3(BJ)'s values are less sure."]}, "run_times": ["placing of the adsorbate's starts, by geometry alone: 2 s on 4 vCPUs (AMD EPYC).", "relaxations with a learned potential, and not DFT, 2 runs (111 atoms): 1 to 32 s each on one shared H100.", "anneals by molecular dynamics, and relaxations with a learned potential, and not DFT, 4 runs (109 to 111 atoms): 29 to 60 s each on one shared H100.", "search for poses with the learned potential PET-MAD-S 1.6.0 and D3 (111 atoms): 1,782 s on 16 vCPUs (AMD EPYC).", "r²SCAN+rVV10 relaxation, with the learned potential PET-MAD choosing the steps, 15 runs (105 to 111 atoms): 46 to 229 s each on 16 vCPUs (AMD EPYC, Intel Xeon).", "r²SCAN+rVV10 single point, with a search for lower electronic states, 19 runs (105 to 111 atoms): 84 to 740 s each on 16 vCPUs (AMD EPYC, Intel Xeon).", "r²SCAN+rVV10 relaxation of a molecule in the DFT code, with the learned potential PET-MAD choosing the steps, 2 runs (2 to 6 atoms): 19 to 22 s each on 8 vCPUs (AMD EPYC).", "r²SCAN+rVV10 single point of a molecule in the DFT code, with a search for lower electronic states, 2 runs (2 to 6 atoms): 17 to 23 s each on 8 vCPUs (AMD EPYC).", "search for the step's paths with the learned potential PET-MAD and D3(BJ), 3 runs (111 atoms): 7,630 to 9,232 s each on 16 vCPUs (AMD EPYC).", "first guesses at the step's saddles with the learned potential PET-MAD and D3(BJ), 3 runs (111 atoms): 427 to 617 s each on 16 vCPUs (AMD EPYC).", "searches for saddles and their ends with a learned potential, and not DFT, 9 runs (111 atoms): 21 to 519 s each on one shared H100.", "turning groups about their bonds, with no energies, 3 runs: 2 to 3 s each on 4 vCPUs (AMD EPYC, Intel Xeon).", "checks of the proposed structures with the learned potential PET-MAD and D3(BJ), 3 runs (111 atoms): 537 to 2,364 s each on 8 vCPUs (AMD EPYC, Intel Xeon).", "r²SCAN+rVV10 search for saddles and their ends in the DFT code, with the learned potential PET-MAD choosing the steps, 5 runs (111 atoms): 1,924 to 15,045 s each on 16 vCPUs (AMD EPYC, Intel Xeon).", "rev-vdW-DF2 single point, with a search for lower electronic states, 7 runs (105 to 111 atoms): 45 to 268 s each on 16 vCPUs (AMD EPYC, Intel Xeon).", "optB88-vdW single point, with a search for lower electronic states, 7 runs (105 to 111 atoms): 53 to 304 s each on 16 vCPUs (AMD EPYC, Intel Xeon).", "HSE06-D3(BJ) single point, with a search for lower electronic states, 4 runs (105 to 111 atoms): 20 to 23 s each on one H200.", "ωB97M-V single point, with a search for lower electronic states, 3 runs (105 to 111 atoms): 43 to 56 s each on one H200.", "rev-vdW-DF2 single point of a molecule in the DFT code, with a search for lower electronic states, 2 runs (2 to 6 atoms): 16 to 56 s each on 8 vCPUs (AMD EPYC, Intel Xeon).", "optB88-vdW single point of a molecule in the DFT code, with a search for lower electronic states, 2 runs (2 to 6 atoms): 17 to 19 s each on 8 vCPUs (AMD EPYC).", "HSE06-D3(BJ) single point of a molecule in the DFT code, with a search for lower electronic states, 2 runs (2 to 6 atoms): 14 to 29 s each on 8 vCPUs (AMD EPYC).", "ωB97M-V single point of a molecule in the DFT code, with a search for lower electronic states, 2 runs (2 to 6 atoms): 37 to 63 s each on 8 vCPUs (AMD EPYC).", "rev-vdW-DF2 single points on 3 structures in the DFT code, with a search for lower electronic states (111 atoms): 267 s on 16 vCPUs (AMD EPYC).", "optB88-vdW single points on 3 structures in the DFT code, with a search for lower electronic states (111 atoms): 234 s on 16 vCPUs (AMD EPYC).", "HSE06-D3(BJ) single points on 3 structures in the DFT code, with a search for lower electronic states (111 atoms): 66 s on one H200.", "ωB97M-V single points on 3 structures in the DFT code, with a search for lower electronic states (111 atoms): 157 s on one H200.", "search for the lowest product with the learned potential PET-MAD and D3(BJ) (111 atoms): 283 s on 16 vCPUs (Intel Xeon).", "r²SCAN+rVV10 search near a path's top in the DFT code, with the learned potential PET-MAD choosing the steps (111 atoms): 886 s on 16 vCPUs (AMD EPYC).", "rev-vdW-DF2 single points on 5 structures in the DFT code, with a search for lower electronic states (111 atoms): 717 s on 16 vCPUs (AMD EPYC).", "optB88-vdW single points on 5 structures in the DFT code, with a search for lower electronic states (111 atoms): 1,271 s on 16 vCPUs (AMD EPYC).", "HSE06-D3(BJ) single points on 5 structures in the DFT code, with a search for lower electronic states (111 atoms): 160 s on one H100.", "r²SCAN+rVV10 force constants by finite differences in the DFT code, 10 runs (105 to 111 atoms): 341 to 2,665 s each on 16 vCPUs (AMD EPYC, Intel Xeon).", "r²SCAN+rVV10 force constants by finite differences in the DFT code (6 atoms): 155 s on 8 vCPUs (AMD EPYC).", "HSE06-D3(BJ) single point, with a search for lower electronic states (111 atoms): 23 s on one H100.", "ωB97M-V single point, with a search for lower electronic states (111 atoms): 59 s on one H100.", "HSE06-D3(BJ) single point, with a search for lower electronic states, 2 runs (111 atoms): 493 to 1,842 s each on 16 vCPUs (AMD EPYC, Intel Xeon).", "ωB97M-V single point, with a search for lower electronic states (111 atoms): 6,250 s on 16 vCPUs (Intel Xeon)."]}